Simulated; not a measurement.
{"formula": "Mg2CuGa6", "space_group": "C2/m", "property": "relaxed structure and formation energy", "method": {"name": "r²SCAN", "program": "dft", "known_error": "On alloys and other crystals with few anions or none in our tests, it missed measured formation enthalpies by 0.05 eV per atom and volumes by 1.5% on average. Its competing phases and elements may have used any of our builds. Put on one zero, their energies agreed within 0.13 meV per atom in nine of ten, but about one magnetic run in fifty ended in another state."}, "notes": ["The hull is built from a list of measured and predicted phases of these elements, in the same method. Most of those were relaxed by a learned potential and then loosely by DFT, which in a few left the potential's cell as it was.", "In our tests the cohesive energies of 22 transition metals missed by 0.4 eV per atom on average, and a compound carries its elements' errors in proportion.", "The states at the Fermi level are averaged over about 0.1 eV.", "A label such as Ga1 counts that element's sites, in the structure's order.", "The formation energy is relative to hcp Mg, fcc Cu and α-Ga.", "Our list of phases has no other structure of this formula, so none was compared."], "values": {"formation_energy_eV_per_atom": -0.057, "energy_above_hull_meV_per_atom": 81, "cohesive_energy_eV_per_atom": 2.76, "band_gap_eV": 0.0, "states_at_fermi_level_per_eV_per_atom": 0.33, "unenhanced_sommerfeld_coefficient_mJ_per_K2_per_mol_of_atoms": 0.77, "density_g_per_cm3": 5.64, "volume_Å3_per_atom": 17.36, "magnetic_order": "none", "dimensions_of_bonding": 3, "is_polar": false, "nearest_neighbours_Å": {"Cu–Ga": 2.52, "Mg–Ga": 2.98}, "neighbours": {"Mg": "9 Ga at 2.98 to 3.06 Å, 3 Cu (2 at 3.19 and 1 at 3.26 Å) and 3 Mg (1 at 3.38 and 2 at 3.39 Å)", "Cu": "6 Ga at 2.52 Å and 6 Mg (4 at 3.19 and 2 at 3.26 Å) [icosahedron]", "Ga1": "1 Cu at 2.52 Å, 6 Ga (2 at 2.68, 2 at 2.70 and 2 at 2.81 Å) and 3 Mg (1 at 2.98 and 2 at 3.01 Å)", "Ga2": "1 Cu at 2.52 Å, 6 Ga at 2.65 to 2.81 Å and 3 Mg (1 at 2.98, 1 at 3.04 and 1 at 3.06 Å)"}, "lowest_mixture_of_other_formulas": [{"formula": "Mg2Ga5", "space_group": "I4/mmm", "share_of_atoms": 0.622, "formation_energy_eV_per_atom": -0.137, "structure_is_from": "the Materials Project"}, {"formula": "CuGa2", "space_group": "Fm-3m", "share_of_atoms": 0.2, "formation_energy_eV_per_atom": -0.099, "structure_is_by_analogy": true}, {"formula": "MgCuGa2", "space_group": "Cmcm", "share_of_atoms": 0.178, "formation_energy_eV_per_atom": -0.187, "structure_is_by_analogy": true}], "energy_above_that_mixture_meV_per_atom": 81}, "structure": {"cell": {"a": 9.547, "b": 5.42, "c": 6.039, "beta": 90.28}, "sites": [["Mg", "4i", 0.3353, 0, 0.1013], ["Cu", "2a", 0, 0, 0], ["Ga", "4i", 0.1699, 0, 0.6824], ["Ga", "8j", 0.0868, 0.2551, 0.3215]], "relaxed_in": "r²SCAN", "before_relaxation": {"source": "a calculated one from the Alexandria database", "space_group": "C2/m", "cell": {"a": 10.076, "b": 5.887, "c": 5.6, "beta": 95.74}, "sites": [["Mg", "4i", 0.3237, 0, 0.158], ["Cu", "2a", 0, 0, 0], ["Ga", "4i", 0.1687, 0, 0.6943], ["Ga", "8j", 0.0885, 0.2717, 0.32]]}}, "notes_on_the_results": {"notes": ["DFT reaches this structure both by itself and after a learned potential has taken the relaxation's first steps. No distortion of lower symmetry was looked for, except any that an order of spins or orbitals brings, so the crystal may be unstable against one.", "The CuGa₂ in the mixture lies 21 meV per atom below a measured form, which is in space group P4/mmm (COD 1524302).", "No moments survive from a start with parallel spins."]}, "run_times": {"relaxation_and_ground_state": ["The learned potential PET-MAD, first guess at the structure, which DFT may not use (9 atoms): 13 s on 4 vCPUs (AMD EPYC).", "r²SCAN single point, 3 runs (9 atoms): from 11 s (50 k-points, spin-polarised) to 15 s (240 k-points, light settings) on 4 vCPUs, summing to 39 s.", "r²SCAN single point (9 atoms, 240 k-points, spin-polarised, light settings): 8 s on 16 vCPUs (AMD EPYC).", "r²SCAN relaxation, 4 runs (9 atoms): from 17 s (256 k-points, 9 steps) to 27 s (240 k-points, 13 steps) on 16 vCPUs (AMD EPYC), summing to 79 s.", "r²SCAN relaxation, 2 runs (9 atoms, 90 k-points): 12 s (2 steps) and 30 s (10 steps) on 4 vCPUs (AMD EPYC).", "r²SCAN single point with band energies (9 atoms, 288 k-points, bands at 391 k-points): 12 s on 16 vCPUs (AMD EPYC).", "Together these used 33 vCPU-minutes."]}}